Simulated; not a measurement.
{"formula": "YPd15Sb4", "space_group": "P4/mmm", "property": "Bader charges", "method": {"name": "r²SCAN, with Bader's analysis of the density", "program": "our DFT code", "known_error": "In our tests on over 100 crystals, our DFT code's and VASP's mean charges of an element differed by 0.01 e in the median, and by about 0.3 e at most, in perchlorates, where our DFT code's match a calculation with all the electrons."}, "notes": ["Sites are numbered by element in the order of the structure's list, and are given only where an element's atoms differ by 0.05 e or more.", "A Bader charge is not an oxidation state: in a salt it's usually smaller, and in an alloy it also counts how the atoms share the space.", "Our own script averages the atoms' charges, and gives any maximum of the density on a bond between two like atoms of a non-metal or metalloid to those atoms.", "Electrons between the atoms, as in an electride, count as an atom's unless the density has a maximum there.", "The values leave out spin–orbit coupling."], "values": {"mean_charges_e": {"Y": 1.74, "Pd": -0.28, "Sb": 0.62}, "charges_of_unlike_sites_e": {"Pd1": -0.59, "Pd2": -0.2, "Pd3": -0.2, "Pd4": -0.19, "Pd5": -0.4, "Pd6": -0.2}, "mean_basin_volumes_Å3": {"Y": 13.1, "Pd": 16.4, "Sb": 17.4}}, "structure": {"cell": {"a": 4.053, "c": 20.005}, "sites": [["Y", "1a", 0, 0, 0], ["Pd", "1c", 0.5, 0.5, 0], ["Pd", "2e", 0, 0.5, 0.5], ["Pd", "2h", 0.5, 0.5, 0.2046], ["Pd", "2h", 0.5, 0.5, 0.4009], ["Pd", "4i", 0, 0.5, 0.1044], ["Pd", "4i", 0, 0.5, 0.3017], ["Sb", "2g", 0, 0, 0.2003], ["Sb", "2g", 0, 0, 0.4001]], "relaxed_in": "r²SCAN", "starting_structure": "a calculated one from the Alexandria database"}, "ground_state": {"method": "r²SCAN", "program": "our DFT code", "energy_above_hull_meV_per_atom": 54, "magnetic_order": "none"}, "run_times": {"this_property": ["Our DFT code, r²SCAN single point with Bader charges (20 atoms, 676 k-points): 48 s on 16 vCPUs (Intel Xeon)."]}}